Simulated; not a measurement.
{"fragment": "Mo(NH)F6", "formula": "MoHNF6", "face": "β-Mo₂N(001)", "about": "Part of a network of reactions for the thermal atomic layer deposition of Mo2N on itself. The slab was cut from the crystal at rev-vdW-DF2's lattice (a = 4.244, c = 7.987 Å), and is 10.3 Å thick, with its lowest 67% of atoms held and Mo and N outermost. In rev-vdW-DF2 it had the lowest surface energy of 12 endings with the film's own formula, of 8 low-index faces that aren't polar, each in its smallest cell. In rev-vdW-DF2's tests of this slab with Cl, CO and an adatom, a finer k-mesh than the energies' moved an energy of adsorption by up to 0.03 eV (1.3%), a wider cell (where the site was the same) by 0.01 eV (0.4%), and more held layers by 0.01 eV (0.6%), where the percentages are of those energies' mean size. In rev-vdW-DF2 3.5% of the bulk crystal's phonon modes are imaginary, down to 125i cm⁻¹, so it may distort, though this slab didn't. By that functional's static energies this ending would take up more N wherever the film is stable, so a lone fragment here binds to a face that would probably be partly covered. Vibrations are taken on a rigid slab, so by the reduced mass the stretch of a bond to one of its N, other than H's, can be a quarter or more too low. The film is taken to be this form of the crystal, though it may grow in another, or be amorphous.", "method": "Plane-wave PAW DFT. rev-vdW-DF2 made the structures and vibrations, from starts that learned potentials proposed, and r²SCAN+rVV10, optB88-vdW and RPBE are single points on those structures. optB88-vdW is close kin to rev-vdW-DF2, so their agreement shows little, and RPBE has no dispersion, so it binds large fragments too weakly. A star marks what is adsorbed. Each fragment is alone in its cell on a clean face, where a film that grows is crowded and rough. Energies are electronic, with no zero-point energy unless they say so. The slab is Mo72N36, with its lowest 72 atoms held, in a cell of 1.08 nm² by 27.5 Å, with a dipole correction. Its k-mesh is 2×2 shifted for structures and 3×3 shifted for energies, which are extrapolated from a Gaussian smearing of 0.2 eV. Each energy had a search for lower electronic states. rev-vdW-DF2's also tested for a magnet, and the other methods have spin only where it found one. Free molecules and solids were relaxed in rev-vdW-DF2 too, in cells and meshes of their own, and each method has one cutoff for them and the slab. Atoms count as bonded within 1.22 times the sum of their covalent radii plus 0.1 Å, and hollows of different stacking aren't told apart. Wavenumbers are with the slab held still, so by the reduced mass the stretch of a bond to one of its atoms is too low, by up to about half where that atom is much the lighter.", "search": "The learned potential PET-MAD relaxed 112 starts, which were made by docking it at random sites. It then tried 96 changes to the lowest. Another learned potential relaxed 144 more starts. DFT relaxed 5 of the proposed structures.", "known_errors": ["Against 9 binding energies of H, O and small molecules on Ru, Rh and Ir, derived from measurements, the mean absolute error was 0.33 eV (29% of the mean size) in rev-vdW-DF2, 0.49 (43%) in r²SCAN+rVV10, 0.33 (29%) in optB88-vdW and 0.29 (25%) in RPBE. In rev-vdW-DF2, all of them were too strong. RPBE's error is mostly that of NH₃ and two alkanes, which it binds too weakly or not at all. In rev-vdW-DF2, 7 differences between them of over 0.2 eV (0.61 on average) were 25% off, and 100% had the right sign. So rev-vdW-DF2 missed our pass mark (0.2 eV and 25%, with differences under 50% off and 85% right in sign). Trends between faces are barely tested. No measured case had a halogen, a precursor or a large ligand, or was on Mo or a compound.", "In all 26 whole reactions that were checked against tabulated enthalpies (of metal halides, carbonyls and RuO₄), all four methods put the way from the gaseous precursor to the film too far uphill, by a mean 1.6 to 1.9 eV a molecule (47% to 57% of the mean size). Their spread doesn't show this error, and how it's shared among the steps is unknown.", "A random 75 early fragments were searched again, about three times as hard and from another seed. In rev-vdW-DF2 that found a state over 0.1 eV lower (3% of a mean formation energy) in 6 of them, by at most 0.8 eV. The larger ones among them had had about 50 to 65 starts on PET-MAD, where later ones have 112."], "first_starts_that_became_something_else_on_PET-MAD": {"Mo(NH)F5* + F*": 56, "Mo(NH)F4* + 2 F*": 3, "MoF6* + NH*": 3}, "formation_energy_eV": {"reaction": "Mo(solid) + 6 HF(g) + NH3(g) → Mo(NH)F6* + 4 H2(g)", "rev-vdW-DF2": -5.05, "r²SCAN+rVV10": -6.13, "optB88-vdW": -5.79, "RPBE": -3.14, "range": "2.99 eV, 59% of their mean size (1.08 eV without RPBE)", "signs": "agree"}, "in_rev-vdW-DF2": {"bonded": "F to 1 Mo (×3); N to 1 Mo", "bonds_to_the_slab_Å": {"F2–Mo(s)": [2.1], "F5–Mo(s)": [2.01], "F6–Mo(s)": [2.0], "N8–Mo(s)": [2.02]}, "own_bonds_Å": {"Mo1–F2": 2.15, "Mo1–F3": 1.88, "Mo1–F4": 1.88, "Mo1–F5": 2.19, "Mo1–F6": 2.21, "Mo1–F7": 1.86, "Mo1–N8": 1.99, "N8–H9": 1.03}, "bader_charge_e": -1.83, "bader_charges_e": {"Mo1": 2.62, "F2": -0.68, "F3": -0.57, "F4": -0.56, "F5": -0.69, "F6": -0.67, "F7": -0.55, "N8": -1.1, "H9": 0.37}, "work_function_eV": {"clean": 4.15, "with_it": 5.94}, "d_band_centre_of_the_bonded_atoms_when_clean_eV": -0.3, "moment_of_the_cell_μB": 0.83, "largest_move_of_a_slab_atom_Å": 0.3, "wavenumbers_cm-1": "53 69 74 121 144 160 172 182 198 225 251 255 284 292 313 323 385 446 464 477 500 570 595 632 660 985 3322", "poses_and_their_eV_above_it_on_the_structures_mesh": [["F to 1 Mo (×3); N to 1 Mo", 0.0], ["F to 1 Mo (×3); N to 1 Mo", 0.08], ["Mo to 4 Mo and 1 N; F to 1 Mo (×4); N to 2 Mo", 0.34]], "structure_Å": "Mo1 0.00 0.00 2.82; F2 -1.38 1.24 1.72; F3 1.51 -0.24 3.92; F4 -0.17 1.56 3.86; F5 1.22 1.48 1.76; F6 -1.49 -1.23 1.74; F7 -0.93 -1.03 4.05; N8 1.13 -1.21 1.71; H9 1.95 -1.53 2.25; Mo(s) -1.62 1.54 -0.34; Mo(s) 1.42 1.63 -0.23; Mo(s) -1.68 -1.47 -0.24; Mo(s) 1.33 -1.41 -0.28"}, "doubts": ["Some of these results are doubtful; see the notes after them."], "notes_on_the_results": {"doubts": ["It has a moment in r²SCAN+rVV10 that differs from rev-vdW-DF2's by over 2 μB, so that energy may include the slab's own magnetism.", "In DFT 2 of its 5 starts didn't stay whole, and the lowest of those became Mo(NH)F5* + F*, so this minimum may be a high and short-lived one, whose energy is no guide to how strongly the face binds it."]}, "run_times": ["a search for a fragment's poses with the learned potential PET-MAD (117 atoms): 1,804 s on 16 vCPUs (Intel Xeon).", "relaxations with a learned potential, and not DFT (117 atoms): 33 s on one shared H100.", "rev-vdW-DF2 relaxation of a slab, 6 runs (108 to 117 atoms): 56 to 1,286 s each on 16 vCPUs (AMD EPYC, Intel Xeon).", "rev-vdW-DF2 single point on a slab, with a search for lower electronic states, 2 runs (108 atoms): 31 to 1,487 s each on 16 vCPUs (AMD EPYC, Intel Xeon).", "r²SCAN+rVV10 single point on a slab, with a search for lower electronic states (108 atoms): 227 s on 16 vCPUs (AMD EPYC).", "optB88-vdW single point on a slab, with a search for lower electronic states (108 atoms): 95 s on 16 vCPUs (Intel Xeon).", "RPBE single point on a slab, with a search for lower electronic states (108 atoms): 122 s on 16 vCPUs (Intel Xeon).", "rev-vdW-DF2 single point on a slab, with a search for lower electronic states (117 atoms): 201 s on 32 vCPUs (AMD EPYC).", "rev-vdW-DF2 force constants of an adsorbate by finite differences in the DFT code, 2 runs (117 atoms): 996 to 1,442 s each on 16 vCPUs (AMD EPYC, Intel Xeon).", "r²SCAN+rVV10 single point on a slab, with a search for lower electronic states (117 atoms): 1,740 s on 32 vCPUs (AMD EPYC).", "optB88-vdW single point on a slab, with a search for lower electronic states (117 atoms): 313 s on 32 vCPUs (AMD EPYC).", "RPBE single point on a slab, with a search for lower electronic states (117 atoms): 302 s on 32 vCPUs (AMD EPYC)."]}